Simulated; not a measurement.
{"material": "amorphous SiO₂/largely crystalline HfO₂ with an oxide layer of 75% Ce and 25% Gd", "family": "dipole layers between amorphous silica and largely crystalline hafnia", "design": {"dopant": "Ce", "codopant": "Gd", "share": 25}, "added_cations_1e14_per_cm2": {"Ce": 5.44, "Gd": 1.81}, "method": "Learned potentials made this structure. NEP89 quenched the two films, and PET-MAD relaxed them, and then, with every mass set to 25 u, melted the middle of the stack at 5000 K, held it at 3200 K for 4.5 ps, cooled it to 1400 K in 9 ps and then to 100 K, and relaxed it. r²SCAN in VASP at 420 eV (PAW, Γ point, dipole correction) then relaxed it for up to 12 steps, towards 0.12 eV/Å. Atoms tagged 0 stayed where the potentials put them, and those tagged 2 moved as one body. A threshold shift is the vacuum step of a blank, which is the same stack with a layer of HfO₂, less this stack's. The learned potential is poor for open 4f shells, so it melted Y in place of Gd, and only the DFT relaxation tells the two apart. There Gd is trivalent, with its 4f electrons held in the core, so their levels are left out of the gap. Our DFT code has no PAW file of Eu, Gd or Yb with 4f in the core, so VASP calculated these cells. The undoped ones are our DFT code's.", "check_against_measurements": "This method missed its check: for six elements, differences between mean shifts were 0.32 V off, where 0.25 was allowed and predicting no change gives 0.44. That supports a large change's direction, and not its size. The other quantities are unchecked. No measured shift was compared for Ce. Measured with Gd alone, in other stacks: about −0.35 V from a cap of unknown dose, though +0.11 V without the gate's silicon overlayer (Caraveo-Frescas et al., Applied Physics Letters, 2012).", "limits": "There is no silicon channel, gate metal or fixed charge, and the layer was put at the interface by hand. The potentials have no explicit long-range electrostatics. PET-MAD's energies favour large dipoles more than r²SCAN's do, so it probably exaggerates differences between layers. The slab's free faces can set its gap. The melt's height is fixed by an assumed volume for each oxide, which the added thickness mostly repeats.", "note": "This is one small glass. Its step scatters from glass to glass by 0.6 to 1.2 V, depending on the layer, so only the mean of many is a prediction. A state's shares are of its weight inside VASP's PAW spheres, and another division would give other shares.", "zero_of_the_shifts": "The blank only adds HfO₂ to HfO₂, which should shift nothing, yet its vacuum step lies 0.26 ± 0.05 V from that of the stack with no layer, for an unknown cause. So the zero of these shifts is unsure by about that much, and those from the blank were mostly more negative than the measured ones.", "threshold_shift_of_all_cells_V": {"mean": -0.508, "standard_error": 0.065, "cells": 121, "mean_from_the_stack_with_no_layer": -0.233}, "r2SCAN": {"vacuum_step_hafnia_less_silica_eV": 0.099, "slab_gap_eV": 0.227, "highest_filled_state_shares": {"Si": 0.0, "O": 0.95, "Hf": 0.05, "Ce": 0.0, "Gd": 0.0}, "lowest_empty_state_shares": {"Si": 0.0, "O": 0.02, "Hf": 0.0, "Ce": 0.98, "Gd": 0.0}, "threshold_shift_V": -2.012, "largest_force_left_eV_per_angstrom": 0.388, "dopants": {"Ce": {"effective_coordination_number": 4.82, "oxygen_bond_angstrom": 2.221, "share_of_its_oxygens_on_Si": 0.71, "share_of_its_oxygens_on_Hf": 0.32}, "Gd": {"effective_coordination_number": 5.63, "oxygen_bond_angstrom": 2.312, "share_of_its_oxygens_on_Si": 0.5, "share_of_its_oxygens_on_Hf": 0.67}}, "Si_O_Si_bridges": 37, "oxygens_on_one_Si": 22, "O_O_bonds": 0}, "structure_from_the_learned_potentials": {"cell_angstrom": [10.5, 10.5, 29.0], "elements": "Si Si O O O O Si Si O Si Si Si O O Si O O O O O Si Si Si O Si Si O O Si Si O Si O O O O O Si Si O O O O O O O O O O O Si O Si O O O Si O O O Si O O O O O O O O Si Si O O O O O O O O Hf Hf O Hf Hf O O Hf O O Hf Hf O O O Hf O O O O O O O Hf O O Hf Hf Hf Hf O O Hf Hf O O O Hf Hf O O O O O O Hf O O Hf Hf O O O O Hf O O Hf O O O Hf O Hf O O O O Ce O O Ce O O O Gd O O O O O O Gd Ce Ce Ce O Ce", "tags": "01010001011101111101010101100000111011110001101110110101101000011001101012222211222222211221121212121111111222211221222111212212121221111122111111111111111111111111111", "positions_angstrom": [[0.085, 1.847, 6.103], [1.413, 8.583, 9.202], [5.733, 1.923, 8.766], [2.192, 1.633, 11.122], [9.48, 2.924, 5.472], [9.494, 8.159, 6.043], [8.336, 3.964, 6.099], [0.498, 6.461, 14.683], [6.788, 7.422, 5.813], [3.155, 2.904, 10.965], [6.009, 2.66, 10.345], [7.304, 1.197, 12.738], [6.843, 3.628, 5.524], [3.966, 6.439, 14.082], [1.521, 0.196, 11.292], [4.27, 6.386, 16.535], [1.166, 6.437, 13.178], [9.875, 5.356, 15.033], [8.656, 5.58, 5.994], [9.478, 8.245, 12.39], [0.212, 9.227, 6.394], [0.709, 1.266, 16.315], [4.4, 2.756, 8.37], [0.562, 1.114, 17.971], [8.275, 7.118, 6.475], [9.643, 7.849, 10.858], [2.095, 9.815, 10.014], [4.267, 8.167, 5.032], [3.259, 9.254, 5.782], [3.869, 7.798, 8.15], [1.657, 8.867, 5.671], [5.261, 3.991, 5.785], [3.345, 3.39, 9.418], [9.242, 6.313, 10.474], [1.77, 6.158, 15.672], [4.216, 2.88, 5.16], [10.39, 0.366, 11.151], [9.086, 4.771, 11.094], [4.974, 7.582, 13.301], [6.157, 4.133, 9.664], [1.594, 2.156, 5.554], [10.28, 0.24, 5.907], [2.362, 7.375, 8.578], [4.913, 7.665, 9.379], [1.698, 10.115, 12.796], [8.092, 7.309, 8.095], [8.722, 1.323, 9.317], [6.144, 0.951, 13.832], [7.107, 2.325, 11.484], [3.715, 9.208, 7.352], [6.298, 5.292, 12.512], [8.969, 9.058, 9.951], [5.203, 6.975, 5.711], [4.908, 5.347, 11.683], [8.313, 3.641, 7.679], [9.693, 4.242, 12.453], [8.922, 0.133, 10.452], [0.012, 2.103, 7.704], [0.723, 7.762, 10.417], [4.516, 6.73, 7.15], [3.172, 1.799, 5.831], [5.078, 5.465, 5.085], [3.427, 1.845, 7.442], [8.708, 1.492, 13.565], [9.517, 3.778, 9.842], [3.462, 0.288, 5.274], [4.916, 3.97, 7.397], [3.984, 7.968, 12.093], [7.821, 0.02, 11.667], [9.313, 2.744, 8.573], [3.152, 6.971, 15.491], [0.502, 9.185, 8.012], [5.784, 6.186, 20.033], [4.412, 4.415, 22.156], [1.935, 2.66, 23.913], [4.744, 6.165, 23.967], [9.994, 2.657, 23.968], [1.935, 6.162, 23.914], [5.783, 2.735, 20.046], [9.621, 6.151, 18.692], [3.301, 9.662, 22.44], [7.184, 9.663, 23.912], [5.889, 7.911, 23.542], [0.638, 4.407, 23.543], [4.412, 0.913, 22.156], [1.884, 7.912, 21.955], [0.637, 7.908, 23.542], [5.768, 9.688, 20.04], [7.488, 5.1, 11.405], [0.64, 0.908, 23.543], [8.552, 9.66, 22.44], [2.112, 1.176, 15.577], [7.722, 9.831, 16.199], [9.664, 0.909, 22.155], [4.344, 2.688, 18.592], [7.134, 7.908, 21.955], [5.026, 10.027, 16.521], [1.935, 9.66, 23.913], [0.54, 9.74, 19.784], [7.186, 6.163, 23.915], [5.59, 4.487, 18.156], [3.036, 9.704, 20.319], [6.924, 4.44, 19.817], [5.584, 7.947, 18.234], [8.321, 4.435, 18.349], [1.588, 7.977, 19.795], [1.667, 4.415, 19.833], [3.3, 6.164, 22.441], [5.887, 0.911, 23.543], [4.743, 9.661, 23.967], [7.182, 2.66, 23.912], [4.349, 9.698, 18.601], [6.623, 1.049, 16.459], [9.995, 6.158, 23.965], [1.884, 4.411, 21.957], [2.495, 4.104, 11.789], [8.551, 2.658, 22.441], [8.551, 6.159, 22.44], [4.741, 2.664, 23.968], [8.276, 9.688, 20.177], [3.037, 2.672, 20.3], [10.252, 2.597, 16.191], [9.662, 4.407, 22.156], [8.342, 2.646, 20.257], [3.301, 2.663, 22.44], [7.134, 0.91, 21.956], [0.507, 6.174, 20.174], [5.886, 4.412, 23.544], [9.631, 2.804, 18.455], [7.131, 4.412, 21.957], [8.31, 6.2, 20.304], [1.884, 0.913, 21.955], [9.662, 7.91, 22.153], [6.961, 7.955, 19.825], [7.431, 2.858, 15.925], [3.018, 6.154, 20.293], [7.075, 0.939, 19.852], [8.172, 7.743, 18.164], [4.413, 7.913, 22.154], [9.994, 9.658, 23.967], [1.709, 0.906, 19.812], [6.993, 6.038, 15.944], [4.257, 6.201, 18.652], [3.194, 0.93, 18.404], [0.282, 7.732, 18.181], [6.594, 4.272, 13.719], [3.114, 4.403, 18.396], [10.161, 9.684, 13.838], [0.503, 2.64, 19.967], [4.875, 2.497, 16.455], [6.551, 6.204, 9.342], [8.244, 1.167, 18.086], [6.409, 6.856, 13.017], [10.32, 7.92, 14.943], [9.568, 9.598, 18.001], [2.853, 8.53, 15.348], [4.673, 2.404, 11.274], [0.307, 4.513, 18.269], [5.352, 8.756, 14.3], [5.748, 0.999, 18.312], [10.33, 10.439, 15.882], [3.723, 10.374, 14.771], [8.99, 3.552, 14.471], [5.73, 4.381, 15.859], [6.537, 8.071, 16.202], [3.096, 7.991, 18.437], [2.763, 6.196, 11.84]]}, "structure_after_r2SCAN": {"cell_angstrom": [10.5, 10.5, 29.0], "elements": "Si Si O O O O Si Si O Si Si Si O O Si O O O O O Si Si Si O Si Si O O Si Si O Si O O O O O Si Si O O O O O O O O O O O Si O Si O O O Si O O O Si O O O O O O O O Si Si O O O O O O O O Hf Hf O Hf Hf O O Hf O O Hf Hf O O O Hf O O O O O O O Hf O O Hf Hf Hf Hf O O Hf Hf O O O Hf Hf O O O O O O Hf O O Hf Hf O O O O Hf O O Hf O O O Hf O Hf O O O O Ce O O Ce O O O Gd O O O O O O Gd Ce Ce Ce O Ce", "tags": "01010001011101111101010101100000111011110001101110110101101000011001101012222211222222211221121212121111111222211221222111212212121221111122111111111111111111111111111", "positions_angstrom": [[0.085, 1.847, 6.103], [1.535, 8.734, 9.166], [5.733, 1.923, 8.766], [2.375, 1.898, 11.164], [9.48, 2.924, 5.472], [9.494, 8.159, 6.043], [8.336, 3.964, 6.099], [1.318, 7.045, 14.702], [6.788, 7.422, 5.813], [3.329, 3.185, 11.006], [6.145, 2.736, 10.277], [7.843, 1.654, 12.704], [6.843, 3.628, 5.524], [4.784, 6.894, 13.886], [1.722, 0.43, 11.085], [5.257, 6.969, 16.307], [1.893, 7.012, 13.16], [10.776, 5.872, 15.045], [8.656, 5.58, 5.994], [9.758, 8.408, 12.499], [0.212, 9.227, 6.394], [1.74, 1.888, 15.978], [4.4, 2.756, 8.37], [1.641, 1.753, 17.636], [8.275, 7.118, 6.475], [9.866, 8.04, 10.955], [2.318, 10.037, 9.801], [4.267, 8.167, 5.032], [3.259, 9.254, 5.782], [3.869, 7.798, 8.15], [1.657, 8.867, 5.671], [5.261, 3.991, 5.785], [3.436, 3.514, 9.413], [9.565, 6.551, 10.344], [2.673, 6.779, 15.587], [4.216, 2.88, 5.16], [10.634, 0.65, 10.786], [9.481, 4.993, 10.864], [5.743, 8.044, 13.056], [6.346, 4.176, 9.512], [1.594, 2.156, 5.554], [10.28, 0.24, 5.907], [2.362, 7.375, 8.578], [4.845, 7.605, 9.424], [1.787, 10.271, 12.55], [8.092, 7.309, 8.095], [8.656, 1.396, 9.304], [6.827, 1.481, 13.954], [7.307, 2.491, 11.367], [3.715, 9.208, 7.352], [6.789, 5.561, 12.276], [9.052, 9.178, 10.054], [5.203, 6.975, 5.711], [5.409, 5.65, 11.394], [8.313, 3.641, 7.679], [10.226, 4.717, 12.222], [9.099, 0.271, 10.437], [0.012, 2.103, 7.704], [0.948, 8.105, 10.526], [4.516, 6.73, 7.15], [3.172, 1.799, 5.831], [5.078, 5.465, 5.085], [3.427, 1.845, 7.442], [9.294, 2.092, 13.321], [9.759, 3.857, 9.713], [3.462, 0.288, 5.274], [4.916, 3.97, 7.397], [4.629, 8.453, 11.961], [8.247, 0.287, 11.843], [9.313, 2.744, 8.573], [4.079, 7.53, 15.323], [0.502, 9.185, 8.012], [6.907, 6.788, 19.742], [5.535, 5.044, 21.818], [3.058, 3.289, 23.576], [5.867, 6.794, 23.63], [11.117, 3.287, 23.631], [3.058, 6.792, 23.577], [6.921, 3.337, 19.74], [10.734, 6.733, 18.381], [4.424, 10.291, 22.103], [8.307, 10.293, 23.575], [7.012, 8.54, 23.205], [1.761, 5.036, 23.206], [5.535, 1.542, 21.819], [3.007, 8.542, 21.617], [1.76, 8.538, 23.204], [6.902, 10.282, 19.747], [7.859, 5.125, 11.123], [1.763, 1.537, 23.206], [9.675, 10.29, 22.103], [3.138, 1.893, 15.228], [8.745, 10.44, 15.591], [10.787, 1.538, 21.818], [5.436, 3.266, 18.36], [8.257, 8.538, 21.618], [6.11, 10.539, 16.306], [3.058, 10.289, 23.576], [1.669, 10.346, 19.446], [8.309, 6.793, 23.577], [6.672, 5.089, 17.882], [4.142, 10.321, 20.014], [8.035, 5.047, 19.508], [6.672, 8.523, 17.962], [9.418, 5.041, 18.037], [2.69, 8.566, 19.498], [2.759, 5.011, 19.519], [4.424, 6.793, 22.103], [7.01, 1.54, 23.205], [5.866, 10.29, 23.63], [8.305, 3.289, 23.575], [5.445, 10.29, 18.367], [7.612, 1.612, 16.15], [11.118, 6.788, 23.628], [3.007, 5.04, 21.62], [2.889, 4.506, 11.787], [9.674, 3.287, 22.104], [9.674, 6.788, 22.103], [5.864, 3.294, 23.631], [9.403, 10.29, 19.825], [4.14, 3.28, 19.988], [11.229, 3.186, 15.862], [10.785, 5.036, 21.819], [9.466, 3.247, 19.916], [4.424, 3.293, 22.103], [8.257, 1.54, 21.619], [1.617, 6.757, 19.851], [7.009, 5.042, 23.206], [10.71, 3.398, 18.174], [8.254, 5.042, 21.62], [9.43, 6.827, 19.97], [3.007, 1.543, 21.618], [10.785, 8.539, 21.816], [8.085, 8.556, 19.512], [8.328, 3.466, 15.685], [4.113, 6.766, 19.99], [8.19, 1.536, 19.529], [9.242, 8.324, 17.797], [5.536, 8.542, 21.816], [11.117, 10.288, 23.63], [2.803, 1.52, 19.501], [7.866, 6.585, 15.41], [5.358, 6.806, 18.418], [4.29, 1.515, 18.118], [1.392, 8.305, 17.901], [7.067, 4.608, 13.501], [4.224, 5.002, 18.105], [10.46, 10.091, 13.804], [1.614, 3.236, 19.656], [5.834, 3.022, 16.244], [6.592, 6.254, 9.376], [9.305, 1.745, 17.734], [7.025, 7.175, 12.471], [11.049, 8.442, 15.02], [10.689, 10.181, 17.713], [3.873, 9.088, 15.136], [4.852, 2.642, 11.293], [1.396, 5.085, 17.971], [6.353, 9.154, 14.012], [6.816, 1.575, 18.04], [11.392, 11.055, 15.537], [4.758, 10.998, 14.657], [9.877, 4.106, 14.322], [6.511, 4.945, 15.643], [7.59, 8.585, 15.934], [4.2, 8.587, 18.168], [3.336, 6.668, 11.732]]}, "run_times": ["melt and quench of 2 cells with the learned potential PET-MAD, 64 runs (167 atoms): 2,707 to 6,148 s each on 4 vCPUs (AMD EPYC, Intel Xeon).", "r²SCAN relaxation in VASP, 127 runs (167 atoms): 1,610 to 22,745 s each on 16 vCPUs (AMD EPYC, Intel Xeon).", "HSE06 single point in VASP, 4 runs (167 atoms): 1,684 to 2,945 s each on 16 vCPUs (AMD EPYC, Intel Xeon).", "r²SCAN relaxation in VASP, with no result as it passed its time limit: 24,004 s on 16 vCPUs (Intel Xeon)."]}